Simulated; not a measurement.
{"formula": "NaCeSiS4", "space_group": "P2_1/m", "property": "electric field gradients and quadrupole couplings", "method": {"name": "r²SCAN", "program": "dft", "known_error": "In our tests on 74 crystals, none a known magnet or with a U, 83 quadrupole couplings lay typically 10% from the measured ones, but small ones can be far off, and in four salts with nearly degenerate d orbitals Fe's Mössbauer splittings were mostly 1.6 to 3 times too large."}, "notes": ["The gradients are for atoms at rest. Vzz is the tensor's principal value of largest size. A coupling is the size of eQVzz/h, for the isotope's tabulated quadrupole moment Q (Stone, IAEA, INDC(NDS)-0833, 2021). A site's number counts its element's sites in the structure's order.", "Spin–orbit coupling is left out, which can move the gradients at and beside Ce. In our tests it moved some heavy elements' by next to nothing, and Bi's in Bi₂Se₃ by over half.", "The gradients are those of the magnetic state, whose order, uneven filling of the orbitals or slight distortion can give a site a gradient or an asymmetry that the structure's symmetry forbids. Where it makes a site's atoms differ, the largest is given. An NQR line leaves out the hyperfine field of that order, which would split it.", "The remaining notes are on the crystal's structure and ground state.", "r²SCAN leaves the 4f electron of trivalent Ce at the Fermi level, which can make an insulator a metal. A partly filled 4f shell has several states in r²SCAN, and a calculation can end in one that is up to 0.1 eV per atom above the lowest.", "r²SCAN can choose the wrong magnetic order, or give one to a crystal that really has none."], "caution": "Some of these results are doubtful; see the notes after them.", "values": {"sites": {"Na": {"Vzz_1e21_V_per_m2": 0.37, "asymmetry": 0.9, "Vzz_axis": "at 80° to its shortest bond (to S)", "isotope": "23Na", "quadrupole_coupling_size_MHz": 0.928, "highest_NQR_line_MHz": 0.523}, "Ce": {"Vzz_1e21_V_per_m2": null}, "Si": {"Vzz_1e21_V_per_m2": -1.11, "asymmetry": 0.27}, "S1": {"Vzz_1e21_V_per_m2": 10.4, "asymmetry": 0.06, "isotope": "33S", "quadrupole_coupling_size_MHz": 17.5, "highest_NQR_line_MHz": 8.77}, "S2": {"Vzz_1e21_V_per_m2": 8.62, "asymmetry": 0.13, "isotope": "33S", "quadrupole_coupling_size_MHz": 14.5, "highest_NQR_line_MHz": 7.25}, "S3": {"Vzz_1e21_V_per_m2": 8.01, "asymmetry": 0.07, "isotope": "33S", "quadrupole_coupling_size_MHz": 13.4, "highest_NQR_line_MHz": 6.73}}}, "structure": {"cell": {"a": 6.543, "b": 6.549, "c": 8.018, "beta": 105.44}, "sites": [["Na", "2e", 0.2527, 0.25, 0.0589], ["Ce", "2e", 0.2317, 0.25, 0.5559], ["Si", "2e", 0.7737, 0.25, 0.6985], ["S", "2e", 0.5704, 0.25, 0.8606], ["S", "2e", 0.6061, 0.25, 0.4305], ["S", "4f", 0.0139, 0.001, 0.2563]], "relaxed_in": "r²SCAN", "starting_structure": "a calculated one from the Alexandria database"}, "ground_state": {"method": "r²SCAN", "program": "dft", "energy_above_hull_meV_per_atom": 0, "magnetic_order": "antiferromagnetic"}, "notes_on_the_results": {"notes": ["In 10²¹ V/m², Vzz comes out as +9.31 (asymmetry 0.82) at Ce. That isn't given as a value, since the f shell may be partly filled, and this calculation can't be relied on for which of its orbitals are filled.", "Where the asymmetry is near 1, Vzz's sign and axis say little.", "The remaining notes are on the crystal's structure and ground state.", "Beside the open 4f shell of trivalent Ce, the gap in r²SCAN usually opens at the 4f levels, and one of this size was typically a third of HSE06's in our tests."]}, "run_times": {"this_property": ["r²SCAN single point with electric field gradients (28 atoms, 63 k-points, spin-polarised): 9.7 min on 16 vCPUs (Intel Xeon)."]}}